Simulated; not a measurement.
{"formula": "La3P2", "space_group": "R-3m", "property": "a calculation that gave no result", "of": {"calculation": "magnetocrystalline anisotropy", "settings": {"functional": "r2SCAN", "self-consistent": false}}, "method": {"name": "magnetocrystalline anisotropy, for the crystal as relaxed in r²SCAN+rVV10", "program": "dft"}, "notes": ["The remaining notes are on the crystal's structure and ground state.", "r²SCAN+rVV10 can give a metal moments that are too large, or that the real one lacks, and can choose the wrong order."], "structure": {"cell": {"a": 4.234, "c": 30.381}, "sites": [["La", "3a", 0, 0, 0], ["La", "6c", 0, 0, 0.2222], ["P", "6c", 0, 0, 0.392]], "relaxed_in": "r²SCAN+rVV10", "starting_structure": "a calculated one from the Alexandria database"}, "ground_state": {"method": "r²SCAN+rVV10", "program": "dft", "energy_above_hull_meV_per_atom": 37, "magnetic_order": "antiferromagnetic"}, "notes_on_the_results": {"notes": ["The anisotropy is not settled, since the spins' response to spin–orbit coupling could not be solved."]}, "run_times": {"this_calculation": ["r²SCAN single point with force-theorem magnetic anisotropy, stopped by an error (10 atoms, 169 k-points, spin-polarised): 99 s on 16 vCPUs (Intel Xeon)."]}}